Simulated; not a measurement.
{"formula": "MoFe3Pt4", "space_group": "Pmma", "property": "orbital make-up of the electronic states", "method": {"name": "r²SCAN, with Löwdin's projections of the states", "program": "our DFT code", "known_error": "In our tests on 61 crystals, our DFT code and VASP agreed within 0.05 eV on a centre and 1 point on a share nine times in ten, but another choice of orbitals often changes a share by 10 to 60% of itself, and typically moves a centre by 0.1 eV, or by 0.3 for an early metal's d and 0.7 for a metal's p."}, "notes": ["Our DFT code projects the states on free atoms' orbitals, made orthogonal by Löwdin's method, and our own script averages over energy, so counts and shares are approximate.", "A shell's centre is the mean energy of the middle 80% of its filled states, over all its element's atoms, and its marks are the means around their 10% and 90% points. Its count includes its share of the bonds, so a formally empty shell has one too.", "Energies are from the Fermi level, and states are counted down to −12 eV, or −17 for Mo 4d. A shell may have gaps between its marks, so its centre is a mean and needn't be a level. Weight in a distant band can pull a mark far out, and the centre too.", "Densities of states are of both spins, and are converged to about 5%, except beside narrow peaks and in dips. Those at the Fermi level are averaged over about 0.1 eV, so beside a steep edge they take in its tail.", "The rest of the states lies in shells that aren't named, such as most elements' outer s, or in no orbital, as between the atoms. Most metals' empty p shells aren't projected on, so their neighbours' counts and shares take in part of that weight.", "These states are calculated without spin–orbit coupling, which would split Pt 5d.", "The remaining notes are on the crystal's structure and ground state.", "r²SCAN puts the magnetic metals Cr, Fe and Co too low in energy beside many of their compounds, so one that has been made can seem unstable, most of all where that element is among its competing phases.", "r²SCAN can give a metal moments that are too large, or that the real one lacks, and can choose the wrong order."], "values": {"filled_shells": {"Mo 4d": {"electrons_per_atom": 5.3, "centre_eV": -3.21, "lower_mark_eV": -6.3, "upper_mark_eV": -0.6}, "Fe 3d": {"electrons_per_atom": 6.5, "centre_eV": -3.34, "lower_mark_eV": -5.6, "upper_mark_eV": -0.8}, "Pt 5d": {"electrons_per_atom": 8.9, "centre_eV": -4.03, "lower_mark_eV": -6.2, "upper_mark_eV": -1.6}}, "states_at_the_fermi_level_per_eV_per_atom": 0.48, "mean_states_per_eV_per_atom_in_ranges_from_the_fermi_level": {"−1.5 to 0 eV": 0.78, "−0.3 to 0 eV": 0.59, "0 to 0.3 eV": 0.5, "0 to 1.5 eV": 0.9}, "shares_at_the_fermi_level_percent": {"Fe 3d": 41, "Pt 5d": 22, "Mo 4d": 22, "the rest": 15}, "states_at_the_fermi_level_per_eV_per_atom_of_its_element": {"Mo 4d": 0.83, "Fe 3d": 0.53, "Pt 5d": 0.21}}, "structure": {"cell": {"a": 8.924, "b": 5.422, "c": 4.716}, "sites": [["Mo", "2a", 0, 0, 0], ["Fe", "2b", 0, 0.5, 0], ["Fe", "2e", 0.25, 0, 0.3359], ["Fe", "2f", 0.25, 0.5, 0.3424], ["Pt", "4h", 0, 0.2522, 0.5], ["Pt", "4k", 0.25, 0.2522, 0.85]], "relaxed_in": "r²SCAN", "starting_structure": "a calculated one from the Alexandria database"}, "ground_state": {"method": "r²SCAN", "program": "our DFT code", "energy_above_hull_meV_per_atom": 48, "magnetic_order": "ferrimagnetic"}, "notes_on_the_results": {"notes": ["Within 1.5 eV of the Fermi level the density of states, per eV and atom and averaged over about 0.1 eV, is highest (1.31) at the upper end of that range. Within 1.5 eV of the Fermi level it is lowest (0.47) at +0.05 eV."]}, "run_times": {"this_property": ["Our DFT code, r²SCAN single point with density of states (16 atoms, 224 k-points, 1,344-point k-mesh for the density of states, spin-polarised): 4.5 min on 16 vCPUs (Intel Xeon)."]}}